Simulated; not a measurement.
{"formula": "BaP10", "space_group": "Cmc2_1", "property": "second-order optical susceptibility", "method": {"name": "r²SCAN perturbation theory to third order, for the electrons at low frequency with the ions held", "program": "The DFT code, with our own scripts for the figures over directions", "known_error": "In our tests on CdTe, ZnGeP₂, GaAs and ZnO, whose gaps in r²SCAN are under 1.5 eV, the largest entries were 1.2, 1.2, 1.35 and 3.2 times those measured with infrared light (ZnO's by Zu et al., arXiv:2304.14532), and a smaller entry was far rougher."}, "notes": ["The response has local fields but no excitons, and keeps r²SCAN's own gap, which is about 1.5 eV on its k-mesh, though a mesh can miss the band edges.", "d is half of χ⁽²⁾, in Voigt's notation with x, y and z along a, b and c. Symmetry, and Kleinman's at low frequency, gives the entries that aren't listed, and all change sign in the inverted crystal.", "A powder's d is Kurtz and Perry's root mean square over orientations, which ignores phase matching. The largest d is a size, without its sign.", "The remaining notes are on the crystal's structure and ground state.", "The gap in r²SCAN is typically 20 to 30% too narrow, by our tests."], "values": {"powder_d_pm_per_V": 14.9, "largest_d_with_pump_and_harmonic_polarised_alike_pm_per_V": 29.6, "light_polarised_for_that_d": "along c", "d_pm_per_V": {"d33": 29.6, "d32": -11.5, "d31": 8.75}, "refractive_indices_for_light_polarised": {"along a": 3.087, "along b": 2.636, "along c": 3.11}, "miller_ratio_pm_per_V": 0.032}, "structure": {"cell": {"a": 6.485, "b": 12.864, "c": 12.119}, "sites": [["Ba", "4a", 0, 0.1868, 0], ["P", "4a", 0, 0.0682, 0.4482], ["P", "4a", 0, 0.0907, 0.726], ["P", "4a", 0, 0.1879, 0.5779], ["P", "4a", 0, 0.3901, 0.4005], ["P", "4a", 0, 0.4087, 0.2234], ["P", "4a", 0, 0.4471, 0.9404], ["P", "8b", 0.2453, 0.3746, 0.8409], ["P", "8b", 0.2496, 0.0228, 0.1906]], "relaxed_in": "r²SCAN", "starting_structure": "a calculated one from the Materials Project"}, "ground_state": {"method": "r²SCAN", "program": "dft", "energy_above_hull_meV_per_atom": 0, "magnetic_order": "none"}, "notes_on_the_results": {"notes": ["Miller's ratio is the powder's d over the cube of the mean linear susceptibility. The run bounds its own numerical error at 0.03 pm/V in an entry of d."]}, "run_times": {"this_property": ["r²SCAN DFPT Raman tensors and χ⁽²⁾ with their ground state (22 atoms, 32 k-points, 196-point k-mesh for the density and further k-points of its own for the field's response): 5.7 min on 16 vCPUs (AMD EPYC)."]}}